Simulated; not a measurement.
{"material": "amorphous Si₅₆H₃₄C₁₀ at 2.097 g/cm³", "nominal_atomic_percent": {"C": 10.0, "H": 34.0, "Si": 56.0}, "how_its_cells_were_made": "Learned potentials (NEPs) cooled 6 melts of about 130 atoms (starting temperature 2800 to 3200 K) at 6.1 to 28 K/ps, at the stated density. Of several coolings of each, the amorphous one of lowest energy was annealed by the learned potential PET-MAD. The amorphous ones were 6 from NEP89. VASP, in r²SCAN+rVV10 without spin, then relaxed each glass's atoms at 0 K. Springs hindered gas molecules from forming while it was hot. The density is an input. So fast a quench leaves far more dangling bonds than a real film has, and the composition may really crystallise or unmix.", "caution": "Some of these results are doubtful; see the notes after them.", "remarks": ["Some of these results are doubtful; see the notes after them."], "cell": "Number 1 of 6. One cell's values scatter about the glass's.", "atoms_in_the_cell": {"C": 13, "H": 44, "Si": 73}, "structure": {"method": "A learned potential's quench, last relaxed in r²SCAN+rVV10 by our DFT code.", "cubic_cell_side_angstrom": 12.124, "positions_angstrom": {"C": [[2.09, 11.79, 0.54], [10.72, 10.56, 2.98], [11.35, 7.02, 9.72], [10.62, 5.9, 0.9], [0.81, 7.94, 2.13], [1.47, 5.78, 9.68], [0.06, 10.88, 2.66], [2.3, 10.27, 0.67], [8.61, 8.15, 3.02], [1.14, 5.42, 11.11], [0.64, 6.96, 9.19], [11.57, 4.82, 4.21], [0.91, 2.78, 1.79]], "H": [[0.08, 5.0, 3.35], [6.52, 5.97, 3.05], [0.62, 2.63, 0.75], [1.11, 6.31, 11.73], [10.91, 3.97, 3.99], [8.93, 8.34, 4.04], [1.86, 4.74, 11.54], [11.63, 5.58, 1.11], [11.37, 7.11, 10.8], [1.7, 0.14, 1.44], [1.34, 4.91, 9.03], [8.81, 6.1, 4.69], [2.53, 6.04, 9.6], [10.45, 6.85, 1.4], [3.32, 5.48, 6.23], [3.04, 0.18, 0.37], [3.64, 6.65, 11.39], [1.04, 7.16, 1.4], [1.84, 2.25, 2.0], [9.4, 8.45, 2.34], [0.65, 7.02, 8.1], [12.02, 7.65, 2.65], [10.63, 9.67, 3.59], [6.32, 3.68, 3.07], [8.35, 3.27, 3.15], [10.23, 11.37, 3.51], [10.19, 3.36, 1.74], [0.07, 11.84, 2.16], [0.13, 2.43, 2.46], [10.94, 5.7, 4.36], [7.02, 10.85, 12.0], [8.97, 8.11, 0.48], [10.87, 7.93, 9.34], [1.08, 3.85, 1.95], [11.07, 0.93, 1.22], [1.62, 7.96, 2.86], [2.6, 7.97, 8.68], [8.81, 5.1, 2.76], [10.52, 6.05, 11.96], [10.15, 10.39, 2.06], [0.16, 4.92, 11.18], [1.13, 7.88, 9.54], [8.45, 7.08, 2.91], [3.19, 8.33, 10.97]], "Si": [[8.26, 0.51, 1.46], [0.91, 11.26, 4.32], [11.99, 2.39, 8.91], [2.29, 5.98, 5.24], [0.46, 9.59, 5.95], [3.57, 3.0, 4.53], [3.48, 5.05, 3.42], [6.91, 6.77, 9.24], [6.26, 9.76, 11.25], [5.69, 8.51, 4.58], [7.81, 8.86, 9.76], [7.87, 4.02, 12.01], [5.45, 6.2, 4.07], [6.05, 5.12, 6.04], [11.96, 0.56, 7.52], [1.08, 0.17, 11.13], [6.58, 1.04, 4.46], [11.36, 4.2, 7.6], [3.6, 3.01, 11.22], [5.02, 6.15, 7.97], [8.35, 5.25, 5.82], [8.47, 8.74, 7.48], [0.87, 10.32, 9.91], [11.05, 0.43, 11.95], [10.29, 5.61, 9.06], [9.43, 4.62, 1.51], [8.62, 6.46, 7.75], [10.06, 1.62, 5.06], [11.43, 9.97, 11.59], [0.53, 4.61, 5.74], [10.27, 9.75, 6.45], [6.37, 5.34, 10.93], [2.77, 9.75, 11.05], [3.31, 11.68, 7.02], [3.63, 8.08, 7.65], [6.93, 0.94, 8.29], [6.83, 11.34, 2.7], [3.68, 9.47, 4.07], [1.23, 10.89, 7.69], [2.36, 8.25, 5.62], [7.07, 11.83, 6.27], [4.47, 1.15, 3.37], [6.97, 9.01, 2.73], [5.55, 2.9, 2.05], [5.13, 2.41, 8.07], [7.88, 3.12, 8.2], [0.15, 1.11, 5.27], [6.86, 1.97, 0.31], [9.34, 9.02, 11.49], [4.79, 6.3, 0.15], [0.69, 9.65, 1.38], [8.54, 1.83, 3.36], [1.88, 2.01, 9.97], [3.79, 9.82, 1.74], [2.92, 1.71, 7.88], [3.94, 4.35, 1.17], [10.21, 11.34, 8.22], [9.34, 11.82, 6.08], [4.97, 0.95, 11.51], [8.96, 11.28, 11.81], [4.61, 11.0, 10.24], [6.5, 9.59, 6.55], [9.1, 3.84, 10.09], [8.66, 0.14, 9.68], [1.78, 2.63, 5.92], [4.73, 10.12, 8.01], [5.52, 8.41, 0.95], [3.23, 11.63, 4.68], [4.9, 4.2, 9.54], [4.91, 11.84, 1.52], [9.47, 3.35, 6.52], [5.51, 2.89, 5.81], [10.18, 1.84, 10.26]]}}, "density": {"method": "It's an input.", "g_per_cm3": 2.1}, "pressure": {"method": "The static pressure at that density, in r²SCAN+rVV10 by our DFT code.", "known_error": "It was within 1.5 GPa of VASP's in 19 films. It depends on the quench, and isn't a prediction of a deposited film's stress.", "gpa": 3.7}, "thermal_conductivity": {"method": "Calculated by the harmonic theory of Allen and Feldman, in r²SCAN+rVV10 without spin, by our plane-wave PAW DFT code. That relaxed the cell's atoms again at its volume, to 0.003 eV/Å, and found its force constants by perturbation theory, at 500 eV and the k-point (¼, ¼, ¼). They were interpolated to 4×4×4 wavevectors. The long-ranged forces of the Born charges are left out in this cell, where the filled and empty levels at that k-point, which may be a defect's, lie within 0.5 eV, and the levels there are smeared by 0.05 eV. A mode's diffusivity sums its couplings to the others by the heat flux, and we gave that sum's delta function a Gaussian's standard deviation of 1.2 meV, which is four spacings of the lower half of the modes. The modes have Bose–Einstein statistics, and the structure is frozen at every temperature. Anharmonicity, the long free paths of sound waves, any electrons' heat and a film's interfaces are left out.", "known_error": "It failed its check, and can read far too low. For 17 films of silicon nitride, silicon and carbon at room temperature, it gave a median 0.7 of the measured value, and 0.4 to 1.0 for eight in ten. It told them apart no better than one constant does. Hydrogenated silicon came out at a third of the measured value, and a bulk diamond-like carbon at under a tenth. Three carbon films read 0.8 to 1.5 at room temperature, and 0.4 to 0.9 at 100 K.", "at_300_k_w_per_m_k": 0.563, "along_x_y_and_z_at_300_k_w_per_m_k": [0.552, 0.548, 0.591], "by_temperature_w_per_m_k": {"100 K": 0.35, "150 K": 0.449, "200 K": 0.507, "250 K": 0.541, "300 K": 0.563, "400 K": 0.588, "500 K": 0.601, "600 K": 0.609}}, "notes_on_the_results": {"caution": ["Some or all of this glass's cells have partly unmixed, into domains about as wide as a cell. So the values can depend on the cell's size, and needn't be a uniform glass's."], "remarks": ["The cells together hold free molecules, which a real film might lose: 2 C2H6, 2 C3H8, 6 CH4."]}, "run_times": ["r²SCAN+rVV10 relaxation, perturbation theory and Allen–Feldman sums in our DFT code (130 atoms): 1,497 s on 16 vCPUs (AMD EPYC)."]}